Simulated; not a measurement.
{"formula": "Mn2CoSn", "space_group": "Imm2", "property": "magnetic ground state among collinear orders", "method": {"name": "r²SCAN", "program": "dft", "known_error": "On metals of V to Ni other than oxides and halides in our tests, it told rightly whether a magnet has a net moment or is an antiferromagnet in 82 of 96, made strong magnets' net moments 14% too large on average, and gave moments to 13 of 22 that have no magnetic order. Its competing phases and elements may have used one too. Put on one zero, their energies agreed within 0.13 meV per atom in nine of ten, but about one magnetic run in fifty ended in another state."}, "notes": ["The moments are spins alone, and a site's is that within a sphere whose radius is about 0.4 of its atom's shortest bond.", "A label such as Mn1 counts that element's sites, in the structure's order.", "The values with spin–orbit coupling rest on a further run, with no atom moved and the spins started along c. All the others leave it out.", "Plain r²SCAN's moments in the antiferromagnetic metals that we tested were about right where the measured ones are large, but 1 to 2 μB too high where those are about 2 μB or less. Plain r²SCAN also gives moments, small or large, to many metals that have no magnetic order.", "r²SCAN's large moments on Mn made several metals' volumes over 5% too large in our tests."], "caution": "Some of these results are doubtful; see the notes after them.", "values": {"magnetic_order": "antiferromagnetic", "kind_of_order_is_decided_in_this_method": true, "net_moment_μB_per_formula_unit": 0.0, "site_moments_μB": {"Mn1": [3.71, -3.71], "Mn2": [3.59, -3.59], "Co": [1.81, -1.81], "Sn": [0.06, -0.06]}, "with_spin_orbit": {"sizes_of_spin_moments_μB": {"Mn": {"from": 3.59, "to": 3.71}, "Co": 1.81}}, "without_it_on_the_same_k_points": {"sizes_of_spin_moments_μB": {"Mn": {"from": 3.59, "to": 3.71}, "Co": 1.81}}, "list_of_orders": [{"order": "the ground state's order (spins opposed in none of the Co–Mn2 pairs at 2.63 Å, all of the Mn1–Mn2 pairs at 2.68 Å and none of the Co–Mn1 pairs at 2.74 Å)", "energy_meV_per_magnetic_atom": -63}, {"order": "parallel spins", "energy_meV_per_magnetic_atom": 0}, {"order": "spins opposed in all of the Co–Mn2 pairs at 2.63 Å, all of the Mn1–Mn2 pairs at 2.68 Å and none of the Co–Mn1 pairs at 2.74 Å", "energy_meV_per_magnetic_atom": 18.1}]}, "measured": ["Measured on Mn2CoSn (F-43m): saturation moment per atom 0.745 μB (polycrystal, 5 K, SQUID)."], "structure": {"cell": {"a": 3.53, "b": 4.175, "c": 8.188}, "sites": [["Mn", "2a", 0, 0, 0], ["Mn", "2b", 0, 0.5, 0.2531], ["Co", "2a", 0, 0, 0.515], ["Sn", "2b", 0, 0.5, 0.7606]], "relaxed_in": "r²SCAN", "starting_structure": "a calculated one from the Materials Project"}, "ground_state": {"method": "r²SCAN", "program": "dft", "energy_above_hull_meV_per_atom": null}, "notes_on_the_results": {"notes": ["By their coarse meshes of k-points, the list's energies can be several meV off.", "The crystal's relaxation began in space group F-43m with 4 atoms in the primitive cell, and didn't keep that symmetry.", "Spins are parallel out to 2.63 Å, and opposed in all of the Mn1–Mn2 pairs at 2.68 Å and in none of the Co–Mn1 pairs at 2.74 Å. The spins form (001) layers 2.1 Å apart, two up and two down. In the usual cubic axes of the undistorted crystal, they are (100) layers.", "This is the lowest state found from 26 collinear starts. The list's distances and energies, per Mn or Co atom, are from rougher runs with fewer k-points, on one structure close to the final one. With the two compared states relaxed and with the full k-points, this state lies 35 meV per Mn or Co atom below parallel spins. The list leaves out further states, from +57 up.", "A start with parallel spins that is relaxed from this order's structure ends 25 meV per Mn or Co atom above it. So the larger difference holds a change of structure, and isn't only a coupling of the spins."]}}